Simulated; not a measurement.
{"material": "amorphous Mg₀.₆P₀.₄O₁.₆ on monolayer WS₂", "family": "amorphous insulators on monolayer channels", "design": {"channel": "WS2", "host": "Mg", "guest": "P", "share": 0.4, "nitrogen": 0}, "what": "one periodic stack of amorphous Mg₀.₆P₀.₄O₁.₆ and monolayer WS₂, with two interfaces", "formula": "Mg30W12H8O84P20S24", "method": "A stack is periodic, with one perfect trigonal prismatic sheet of 12 formula units between the two faces of a film of the insulator. The film was melted and quenched alone by the learned potential PET-MAD, with every mass set to 25 u, and four hydrogens on each face, which extra anions balance (two H₂O in an oxide). Restraints kept it within 21 Å, the anions apart, and each hydrogen on an anion near its face. That potential, with D3's dispersion, laid the sheet on the film and set the stack's height. Then r²SCAN+rVV10 relaxed its atoms for up to about eight steps at Γ, and r²SCAN at one other k-point lined up the sheet and the film's middle by the potentials at their atoms. The insulator's edges are medians over 6 cells of the glass alone, which PET-MAD quenched and r²SCAN relaxed. They are from PBE0 with 1/ε∞ of exact exchange, in one snapshot of PET-MAD's zero-point and 300 K vibrations. The sheet is cut from the 2H crystal, as r²SCAN+rVV10 relaxes that. Its edges are the free sheet's in HSE06, each moved as spin–orbit coupling moves r²SCAN's. The code is our DFT code, but for the crystal, the spin–orbit shifts and the glass's ε∞, which are VASP's.", "check_against_measurements": {"summary": "This method failed its check, against 20 barriers for holes by photoemission on MoS₂ and WS₂ of one or more layers. A change of insulator was 1.31 eV off (root mean square), where 0.5 was allowed and predicting no change gives 1.28. The values were 1.0 eV off, and the worst, one each of TiO₂ and ZnO, 2.5 eV. Three changes of channel on silica were 0.95 eV off, against 0.57. Six conduction edges by internal photoemission were from 0.4 eV too low to 1.4 eV too high. These figures are from before hydrogen was tethered to the anions in the melt. The channel's gap, which the barrier for electrons subtracts, is unchecked, as are the density, the permittivity and the bonds.", "properties": {}}, "caveats": ["The barriers rest on the dipoles of the film's faces, which the potential and the assumed amount of hydrogen set, and the standard errors leave that out. The potential feels no long-range field, and nothing keeps a film unpolarised. So a stack's barriers are for the film's middle, between faces whose own can differ by 2 eV. An insulator that is grown on a sheet may meet it quite differently, and its screening of the sheet's gap isn't included.", "A stack has a gap if r²SCAN gives it over 0.3 eV at its one k-point. The others are averaged in, and the mean is unsound if they are the majority.", "By our own rule, a cell is partly crystallised if its cations' strongest Bragg peak is over half a perfect crystal's. Glassy ones have 0.15 to 0.4 of it, and some lie between.", "The hybrid's gaps of these glasses can miss those of real films by about 2 eV either way. Silica's is 9.9 eV against a measured 8.9 (Afanas'ev and Stesmans, 2000).", "The quick quench leaves defects in some films, such as molecules of water, or silicon with under four anions."], "this_stack": {"electron_barrier_ev": 1.667, "hole_barrier_ev": 4.638, "r2scan_gap_at_one_k_point_ev": 2.464}, "mean_of_all_stacks": {"electron_barrier_ev": 3.251, "hole_barrier_ev": 3.06, "percent_with_a_gap": 62.5}, "partly_crystallised": false, "strongest_bragg_peak_of_the_cations": 0.207, "closest_pair_across_without_hydrogen": {"atoms": "S–O", "angstrom": 2.91}, "hydrogens_on_no_anion": 0, "oxygens_with_two_or_more_hydrogens": 1, "quench_ps": 15.3, "structure_from_learned_potential": {"lattice_angstrom": [[10.97, 0.0, 0.0], [-5.485, 9.5, 0.0], [0.0, 0.0, 26.217]], "sites_fractional": [["W", 0.1536, 0.651, 0.0603], ["S", 0.8213, 0.3182, 0.0005], ["S", 0.8191, 0.3172, 0.1196], ["W", 0.3196, 0.983, 0.059], ["S", 0.9868, 0.6506, 0.0008], ["S", 0.9869, 0.6514, 0.1198], ["W", 0.1524, 0.1502, 0.0598], ["S", 0.8199, 0.8174, 0.0008], ["S", 0.8202, 0.8168, 0.1201], ["W", 0.3199, 0.484, 0.0603], ["S", 0.9845, 0.1492, 0.0014], ["S", 0.9872, 0.1507, 0.1201], ["W", 0.4869, 0.8172, 0.0597], ["S", 0.153, 0.4841, 0.0013], ["S", 0.1532, 0.4842, 0.1199], ["W", 0.4866, 0.3166, 0.0595], ["S", 0.152, 0.9837, 0.0001], ["S", 0.154, 0.9846, 0.1187], ["W", 0.6531, 0.6507, 0.0603], ["S", 0.3197, 0.3174, 0.0006], ["S", 0.3199, 0.3165, 0.1193], ["W", 0.819, 0.9831, 0.0608], ["S", 0.4862, 0.6495, 0.0006], ["S", 0.4862, 0.6509, 0.1197], ["W", 0.6531, 0.1505, 0.0595], ["S", 0.3195, 0.8159, 0.9999], ["S", 0.3205, 0.8182, 0.119], ["W", 0.82, 0.4839, 0.0602], ["S", 0.4866, 0.1508, 0.9996], ["S", 0.4847, 0.1482, 0.1182], ["W", 0.9861, 0.8171, 0.0602], ["S", 0.6536, 0.4841, 0.0004], ["S", 0.6528, 0.4834, 0.1194], ["W", 0.9863, 0.3168, 0.0604], ["S", 0.6541, 0.9839, 0.0003], ["S", 0.6521, 0.9845, 0.1197], ["O", 0.1864, 0.7405, 0.4184], ["O", 0.3103, 0.7196, 0.4968], ["P", 0.1295, 0.8366, 0.2514], ["O", 0.8036, 0.493, 0.7702], ["Mg", 0.4584, 0.321, 0.4084], ["O", 0.8902, 0.8581, 0.6845], ["O", 0.5423, 0.8619, 0.8036], ["O", 0.0769, 0.5215, 0.4733], ["O", 0.3401, 0.0237, 0.5427], ["Mg", 0.4815, 0.7347, 0.6524], ["O", 0.5086, 0.9559, 0.3583], ["O", 0.3036, 0.006, 0.6524], ["O", 0.3851, 0.4526, 0.2852], ["Mg", 0.127, 0.8663, 0.3761], ["P", 0.4357, 0.4421, 0.5223], ["O", 0.2602, 0.9179, 0.2183], ["Mg", 0.7471, 0.1203, 0.6996], ["O", 0.4423, 0.2768, 0.7764], ["O", 0.7088, 0.7216, 0.2757], ["Mg", 0.8727, 0.687, 0.2819], ["Mg", 0.3646, 0.2248, 0.6126], ["P", 0.9191, 0.6403, 0.5852], ["O", 0.9293, 0.2967, 0.856], ["O", 0.7416, 0.6968, 0.4617], ["O", 0.3188, 0.7854, 0.6684], ["O", 0.2925, 0.5752, 0.4197], ["O", 0.6136, 0.9961, 0.4421], ["P", 0.3416, 0.4117, 0.6698], ["P", 0.0239, 0.0766, 0.4537], ["P", 0.4697, 0.2116, 0.8253], ["Mg", 0.2513, 0.2737, 0.7716], ["O", 0.5974, 0.0793, 0.5306], ["O", 0.5236, 0.2347, 0.4912], ["O", 0.5908, 0.5235, 0.5392], ["P", 0.9882, 0.0449, 0.5623], ["O", 0.0645, 0.6822, 0.2635], ["Mg", 0.7209, 0.3344, 0.6128], ["P", 0.6477, 0.8586, 0.7667], ["O", 0.7692, 0.0921, 0.366], ["P", 0.2187, 0.643, 0.4463], ["O", 0.3667, 0.4303, 0.7274], ["O", 0.7678, 0.4266, 0.8792], ["O", 0.4925, 0.1324, 0.3042], ["Mg", 0.4651, 0.9803, 0.7969], ["O", 0.9979, 0.8269, 0.8038], ["O", 0.0024, 0.8542, 0.232], ["P", 0.2675, 0.3179, 0.3072], ["O", 0.9171, 0.7449, 0.3592], ["Mg", 0.7193, 0.7393, 0.5378], ["O", 0.7143, 0.3826, 0.6848], ["O", 0.0669, 0.0063, 0.6013], ["O", 0.6995, 0.6218, 0.7086], ["O", 0.8642, 0.008, 0.4562], ["O", 0.5881, 0.5101, 0.3801], ["O", 0.7687, 0.0129, 0.7552], ["Mg", 0.5578, 0.6304, 0.4267], ["O", 0.1199, 0.3095, 0.9094], ["O", 0.7947, 0.2073, 0.6187], ["P", 0.9496, 0.2468, 0.6235], ["O", 0.33, 0.0272, 0.3834], ["O", 0.9815, 0.5415, 0.6989], ["Mg", 0.1874, 0.9694, 0.7788], ["O", 0.054, 0.9808, 0.4206], ["Mg", 0.1958, 0.9076, 0.5902], ["P", 0.4712, 0.0815, 0.3593], ["O", 0.496, 0.3001, 0.8715], ["O", 0.8308, 0.9467, 0.5558], ["O", 0.5775, 0.7885, 0.7169], ["O", 0.9909, 0.3913, 0.3912], ["Mg", 0.8419, 0.832, 0.4065], ["O", 0.4294, 0.4355, 0.464], ["Mg", 0.0564, 0.0646, 0.6791], ["O", 0.324, 0.533, 0.6497], ["O", 0.342, 0.3089, 0.5497], ["O", 0.047, 0.4011, 0.6234], ["O", 0.1128, 0.0799, 0.7501], ["O", 0.5644, 0.7727, 0.5056], ["Mg", 0.651, 0.1869, 0.4555], ["P", 0.8424, 0.4341, 0.722], ["Mg", 0.6718, 0.309, 0.2734], ["O", 0.9817, 0.0965, 0.8525], ["P", 0.6431, 0.9666, 0.3877], ["P", 0.4949, 0.1353, 0.5375], ["O", 0.8426, 0.4885, 0.5657], ["O", 0.5331, 0.0246, 0.6869], ["Mg", 0.0544, 0.0183, 0.2752], ["Mg", 0.1734, 0.3759, 0.3923], ["O", 0.5268, 0.2705, 0.2227], ["Mg", 0.7826, 0.5455, 0.3723], ["O", 0.7339, 0.7968, 0.792], ["O", 0.0742, 0.6997, 0.5997], ["O", 0.5341, 0.2237, 0.5874], ["O", 0.002, 0.1921, 0.5746], ["Mg", 0.5807, 0.5377, 0.3055], ["O", 0.8452, 0.3027, 0.2729], ["O", 0.32, 0.9305, 0.7419], ["Mg", 0.148, 0.5893, 0.6536], ["O", 0.9008, 0.037, 0.2918], ["Mg", 0.929, 0.9917, 0.7905], ["O", 0.1692, 0.9297, 0.302], ["Mg", 0.3589, 0.1089, 0.25], ["O", 0.2239, 0.2607, 0.6554], ["Mg", 0.5605, 0.417, 0.7189], ["Mg", 0.9143, 0.2103, 0.3167], ["O", 0.235, 0.1924, 0.2714], ["P", 0.9369, 0.413, 0.4413], ["O", 0.5774, 0.2133, 0.3904], ["O", 0.8472, 0.4874, 0.4361], ["Mg", 0.7082, 0.991, 0.5045], ["Mg", 0.7976, 0.3247, 0.8188], ["O", 0.9014, 0.7272, 0.5436], ["O", 0.3425, 0.0567, 0.8295], ["O", 0.7354, 0.4918, 0.3006], ["P", 0.7684, 0.7232, 0.6639], ["O", 0.4239, 0.7657, 0.5821], ["O", 0.8382, 0.6426, 0.6339], ["O", 0.5932, 0.1833, 0.8116], ["O", 0.8384, 0.2997, 0.7415], ["O", 0.3041, 0.2948, 0.3625], ["O", 0.1036, 0.23, 0.4429], ["O", 0.1548, 0.3324, 0.8151], ["O", 0.1292, 0.3216, 0.3172], ["P", 0.042, 0.2556, 0.8554], ["O", 0.4747, 0.4091, 0.6496], ["O", 0.3662, 0.5419, 0.5354], ["P", 0.4201, 0.7038, 0.5316], ["O", 0.6424, 0.8264, 0.3859], ["Mg", 0.8191, 0.684, 0.7713], ["O", 0.9427, 0.1555, 0.6687], ["P", 0.3724, 0.9386, 0.6863], ["O", 0.0702, 0.062, 0.5119], ["O", 0.8514, 0.2842, 0.4737], ["O", 0.6695, 0.732, 0.6253], ["Mg", 0.7695, 0.5521, 0.4937], ["H", 0.6871, 0.7532, 0.2447], ["H", 0.5358, 0.3294, 0.1944], ["H", 0.9187, 0.3977, 0.2658], ["H", 0.8135, 0.9485, 0.2922], ["H", 0.2062, 0.3064, 0.9107], ["H", 0.6636, 0.3873, 0.8831], ["H", 0.9952, 0.8071, 0.8397], ["H", 0.8004, 0.4063, 0.9106]]}, "structure_after_r2scan": {"lattice_angstrom": [[10.97, 0.0, 0.0], [-5.485, 9.5, 0.0], [0.0, 0.0, 26.217]], "sites_fractional": [["W", 0.117, 0.6243, 0.059], ["S", 0.7844, 0.2914, 0.9988], ["S", 0.7831, 0.2906, 0.1186], ["W", 0.2832, 0.9569, 0.058], ["S", 0.9506, 0.6246, 0.999], ["S", 0.9504, 0.625, 0.1188], ["W", 0.1165, 0.1241, 0.0584], ["S", 0.7836, 0.7914, 0.9988], ["S", 0.7836, 0.7912, 0.1188], ["W", 0.2834, 0.4578, 0.0589], ["S", 0.9496, 0.1243, 0.9988], ["S", 0.9507, 0.1242, 0.1188], ["W", 0.4502, 0.7907, 0.0583], ["S", 0.1166, 0.4586, 0.9995], ["S", 0.1169, 0.4576, 0.1191], ["W", 0.4506, 0.2903, 0.0586], ["S", 0.1161, 0.9574, 0.9983], ["S", 0.1177, 0.9581, 0.118], ["W", 0.617, 0.6249, 0.0586], ["S", 0.2847, 0.2912, 0.9994], ["S", 0.2836, 0.2903, 0.1185], ["W", 0.7839, 0.9579, 0.0588], ["S", 0.4499, 0.6236, 0.9987], ["S", 0.4504, 0.6248, 0.1185], ["W", 0.6168, 0.1242, 0.0584], ["S", 0.2829, 0.7898, 0.9984], ["S", 0.2843, 0.7911, 0.118], ["W", 0.784, 0.4578, 0.0588], ["S", 0.4504, 0.1243, 0.9982], ["S", 0.4489, 0.1219, 0.1178], ["W", 0.9501, 0.7913, 0.0587], ["S", 0.6172, 0.4578, 0.9989], ["S", 0.6173, 0.4584, 0.1182], ["W", 0.9506, 0.291, 0.0589], ["S", 0.6174, 0.9577, 0.9986], ["S", 0.6165, 0.9575, 0.1183], ["O", 0.1938, 0.7471, 0.42], ["O", 0.322, 0.731, 0.4971], ["P", 0.1422, 0.834, 0.251], ["O", 0.8138, 0.5007, 0.7716], ["Mg", 0.4655, 0.3282, 0.4078], ["O", 0.9047, 0.8697, 0.6867], ["O", 0.5559, 0.8756, 0.8076], ["O", 0.086, 0.5308, 0.4758], ["O", 0.3525, 0.0413, 0.5438], ["Mg", 0.492, 0.7455, 0.6543], ["O", 0.5091, 0.9595, 0.3615], ["O", 0.3131, 0.0142, 0.654], ["O", 0.3897, 0.4465, 0.2833], ["Mg", 0.1372, 0.8664, 0.3774], ["P", 0.4485, 0.4561, 0.5216], ["O", 0.2702, 0.92, 0.2172], ["Mg", 0.7557, 0.1276, 0.6996], ["O", 0.4516, 0.2851, 0.7753], ["O", 0.7184, 0.7148, 0.2727], ["Mg", 0.8842, 0.6805, 0.28], ["Mg", 0.3756, 0.2391, 0.6118], ["P", 0.9282, 0.6528, 0.5851], ["O", 0.9376, 0.3075, 0.8575], ["O", 0.7512, 0.7029, 0.4587], ["O", 0.3261, 0.7931, 0.6701], ["O", 0.2985, 0.581, 0.4207], ["O", 0.6248, 0.0067, 0.4434], ["P", 0.3512, 0.4229, 0.6703], ["P", 0.0318, 0.0823, 0.4531], ["P", 0.4779, 0.223, 0.8252], ["Mg", 0.2604, 0.2846, 0.7724], ["O", 0.608, 0.0908, 0.532], ["O", 0.5418, 0.2523, 0.4933], ["O", 0.6032, 0.5391, 0.5391], ["P", 0.0002, 0.0552, 0.5623], ["O", 0.0771, 0.6784, 0.2603], ["Mg", 0.7344, 0.3463, 0.6139], ["P", 0.6541, 0.8652, 0.7691], ["O", 0.7693, 0.1044, 0.3654], ["P", 0.2272, 0.6501, 0.4479], ["O", 0.3755, 0.4399, 0.7279], ["O", 0.7752, 0.4409, 0.8786], ["O", 0.4991, 0.1353, 0.3053], ["Mg", 0.4721, 0.9878, 0.8009], ["O", 0.0072, 0.8374, 0.8044], ["O", 0.0144, 0.8545, 0.2347], ["P", 0.2714, 0.3158, 0.3072], ["O", 0.9281, 0.7478, 0.3576], ["Mg", 0.7344, 0.7542, 0.5325], ["O", 0.7237, 0.3922, 0.6857], ["O", 0.079, 0.017, 0.6014], ["O", 0.7135, 0.6329, 0.7105], ["O", 0.8723, 0.0142, 0.4562], ["O", 0.5968, 0.5139, 0.3776], ["O", 0.7751, 0.0171, 0.7544], ["Mg", 0.5688, 0.6377, 0.423], ["O", 0.1295, 0.3135, 0.9084], ["O", 0.8052, 0.2156, 0.6187], ["P", 0.9605, 0.2557, 0.6237], ["O", 0.3352, 0.0379, 0.3848], ["O", 0.9902, 0.5498, 0.6998], ["Mg", 0.1967, 0.9787, 0.7789], ["O", 0.0618, 0.9855, 0.4205], ["Mg", 0.2092, 0.9188, 0.5908], ["P", 0.4759, 0.0877, 0.3607], ["O", 0.5033, 0.3154, 0.8702], ["O", 0.8426, 0.9575, 0.5562], ["O", 0.5758, 0.7878, 0.7215], ["O", 0.0022, 0.4018, 0.3933], ["Mg", 0.8527, 0.84, 0.4028], ["O", 0.4437, 0.448, 0.4634], ["Mg", 0.0688, 0.0744, 0.6792], ["O", 0.3324, 0.5436, 0.6506], ["O", 0.355, 0.3229, 0.549], ["O", 0.0565, 0.4103, 0.6242], ["O", 0.1239, 0.0909, 0.7504], ["O", 0.5776, 0.7886, 0.5074], ["Mg", 0.6625, 0.1989, 0.4557], ["P", 0.8514, 0.4422, 0.723], ["Mg", 0.6817, 0.3043, 0.273], ["O", 0.9875, 0.1058, 0.8505], ["P", 0.6489, 0.9756, 0.3885], ["P", 0.5088, 0.1501, 0.5391], ["O", 0.8527, 0.5, 0.5666], ["O", 0.5437, 0.0303, 0.6859], ["Mg", 0.0641, 0.0065, 0.2835], ["Mg", 0.1784, 0.3824, 0.391], ["O", 0.535, 0.2736, 0.224], ["Mg", 0.7922, 0.5487, 0.3721], ["O", 0.7424, 0.8051, 0.794], ["O", 0.083, 0.712, 0.6], ["O", 0.5466, 0.2372, 0.5893], ["O", 0.0145, 0.2027, 0.5748], ["Mg", 0.5881, 0.53, 0.3021], ["O", 0.8451, 0.2801, 0.2672], ["O", 0.3342, 0.9426, 0.7434], ["Mg", 0.1573, 0.5986, 0.6544], ["O", 0.906, 0.0141, 0.3049], ["Mg", 0.9367, 0.9986, 0.7893], ["O", 0.1857, 0.9212, 0.303], ["Mg", 0.3677, 0.109, 0.2494], ["O", 0.2348, 0.2715, 0.6554], ["Mg", 0.57, 0.4278, 0.7188], ["Mg", 0.9162, 0.1959, 0.3143], ["O", 0.2391, 0.1843, 0.2751], ["P", 0.947, 0.4197, 0.4436], ["O", 0.5825, 0.2199, 0.3916], ["O", 0.8526, 0.489, 0.4376], ["Mg", 0.7219, 0.007, 0.5056], ["Mg", 0.8052, 0.334, 0.82], ["O", 0.9104, 0.7372, 0.5426], ["O", 0.3496, 0.0692, 0.8304], ["O", 0.7472, 0.4872, 0.3007], ["P", 0.7805, 0.7361, 0.666], ["O", 0.4313, 0.7745, 0.5834], ["O", 0.8463, 0.6554, 0.6336], ["O", 0.6009, 0.1927, 0.8132], ["O", 0.8464, 0.3069, 0.7421], ["O", 0.3088, 0.3027, 0.3636], ["O", 0.111, 0.2355, 0.4417], ["O", 0.1589, 0.343, 0.8138], ["O", 0.1315, 0.3184, 0.3156], ["P", 0.0488, 0.2645, 0.8549], ["O", 0.4852, 0.4229, 0.6498], ["O", 0.3786, 0.555, 0.5343], ["P", 0.4324, 0.7168, 0.5325], ["O", 0.6501, 0.8367, 0.3854], ["Mg", 0.8256, 0.6895, 0.775], ["O", 0.9531, 0.1637, 0.6687], ["P", 0.3829, 0.9471, 0.6873], ["O", 0.0803, 0.0713, 0.5117], ["O", 0.8629, 0.2905, 0.4762], ["O", 0.68, 0.7491, 0.6296], ["Mg", 0.7737, 0.5562, 0.4937], ["H", 0.6967, 0.7429, 0.2409], ["H", 0.5457, 0.3296, 0.1945], ["H", 0.9208, 0.3657, 0.253], ["H", 0.8216, 0.9254, 0.297], ["H", 0.2143, 0.3071, 0.9075], ["H", 0.6716, 0.402, 0.8831], ["H", 0.0069, 0.8227, 0.8407], ["H", 0.8124, 0.4309, 0.9107]]}, "definitions": "The barrier for holes is the channel's valence edge less the insulator's, and that for electrons is the insulator's conduction edge less the channel's. By our own rule, the glass's valence edge passes over one filled level for every 20 anions, which in oxides usually puts it 0.2 to 0.7 eV under the highest, and with nitrogen can put it further. Its conduction edge passes over up to as many empty levels that are spread over fewer than ten atoms.", "run_times": ["r²SCAN and HSE06 on the channel in our DFT code, 2 runs (3 to 12 atoms): 22 to 28 s each on 16 vCPUs (AMD EPYC, Intel Xeon).", "melt, quench and vibrations of the glass with PET-MAD, 6 runs (117 atoms): 2,552 to 2,746 s each on 4 vCPUs (AMD EPYC).", "r²SCAN relaxation of the glass in our DFT code, 6 runs (117 atoms): 123 to 1,277 s each on 16 vCPUs (AMD EPYC, Intel Xeon).", "levels of the glass in our DFT code, once with HSE06 and twice with dielectric-dependent PBE0, 6 runs (117 atoms): 252 to 378 s each on 16 vCPUs (AMD EPYC, Intel Xeon).", "melt and quench of the film with PET-MAD, 16 runs (142 atoms): 2,325 to 3,486 s each on 4 vCPUs (AMD EPYC).", "relaxation of the sheet on the film with PET-MAD and D3, 16 runs (178 atoms): 477 to 823 s each on 4 vCPUs (AMD EPYC, Intel Xeon).", "r²SCAN+rVV10 relaxation of the stack in our DFT code, 16 runs (178 atoms): 69 to 253 s each on 16 vCPUs (AMD EPYC, Intel Xeon)."]}